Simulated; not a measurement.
{"formula": "Sr2YAlTe5", "space_group": "Cmc2_1", "property": "refractive index and optical absorption", "method": {"name": "r²SCAN+rVV10 by independent particles, moved to HSE06's gap, without excitons, local fields, phonons or spin–orbit coupling", "program": "dft", "known_error": "In our tests on 54 crystals with direct gaps over 1.2 eV, it missed the refractive index measured below the gap by 3% on average, while Abbe numbers were about a quarter too high, and absorption near the edge was often only half the measured."}, "notes": ["If p, d or f levels of Te form a band edge, spin–orbit coupling mixes them, which can brighten a weak or forbidden transition, though not one that parity forbids, and can shrink the spread between polarisations.", "The onsets share the error of HSE06's gap. In our tests on 150 semiconductors to which it gave 1 to 4 eV, HSE06 missed the measured gap by 0.3 eV on average, and was up to about 1 eV too narrow in ionic ones.", "The remaining notes are on the crystal's structure and ground state.", "The gap in r²SCAN+rVV10 is typically 20 to 30% too narrow, by our tests.", "With spin–orbit coupling a gap in r²SCAN+rVV10 is usually too narrow, so it needn't be nearer the real one than the gap without."], "caution": "Some of these results are doubtful; see the notes after them.", "structure": {"cell": {"a": 4.361, "b": 19.802, "c": 13.788}, "sites": [["Sr", "4a", 0, 0.1196, 0], ["Sr", "4a", 0, 0.1237, 0.3566], ["Y", "4a", 0, 0.2044, 0.6563], ["Al", "4a", 0, 0.4393, 0.255], ["Te", "4a", 0, 0.0429, 0.6451], ["Te", "4a", 0, 0.2945, 0.0046], ["Te", "4a", 0, 0.3124, 0.3172], ["Te", "4a", 0, 0.3554, 0.6767], ["Te", "4a", 0, 0.5014, 0.4177]], "relaxed_in": "r²SCAN+rVV10", "starting_structure": "a calculated one from the Alexandria database"}, "values": {"refractive_index_at_long_wavelengths": 2.66, "electronic_permittivity": 7.06, "refractive_index_at_589_nm": 2.98, "refractive_index_at_589_nm_by_polarisation": {"along a": 3.0, "along b": 2.88, "along c": 3.05}, "birefringence_at_long_wavelengths": 0.058, "birefringence_at_589_nm": 0.171, "abbe_number": null, "onset_of_direct_absorption_at_1_per_μm_eV": 2.09, "onset_above_band_gap_eV": 0.33, "onset_of_direct_absorption_at_10_per_μm_eV": 3.22, "direct_absorption_at_589_nm_per_μm": 1.1, "efficiency_of_an_ideal_solar_cell_0.5_μm_thick_by_direct_absorption_percent": 16.9}, "ground_state": {"method": "r²SCAN+rVV10", "program": "dft", "energy_above_hull_meV_per_atom": 9, "magnetic_order": "none"}, "notes_on_the_results": {"notes": ["Every transition is moved up by 0.35 eV, which makes the least direct gap 1.90 eV, as in HSE06. The band gap in HSE06 is 1.76 eV, and without phonons nothing is absorbed between the two.", "The transition across r²SCAN+rVV10's least direct gap, at Γ, is forbidden or nearly so: its Kane energy 2|p|²/m is under 0.01 eV. The first transition at that point whose mean Kane energy is 1 eV or more lies 0.56 eV higher.", "Some polarisation reaches 1 per μm at 2.02 eV, and at 2.46 eV all of them do, a spread of 0.43 eV. By axis, it is first reached at 2.36 eV along a, 2.46 eV along b and 2.02 eV along c.", "Up to 9 eV, the mean ε₂, smoothed by 0.1 eV, has a peak of 11 at 5.6 eV.", "Light of 589 nm lies above the direct gap, so the index there is the real part of a complex one, which we haven't tested and which can change fast with the wavelength. The mean index rises by 0.2190 from 656 to 486 nm, for an Abbe number of 9.0, which doesn't count, since the crystal absorbs at or near those wavelengths.", "Sunlight (AM1.5G) offers 20.6 mA/cm² above the band gap of 1.76 eV, of which a film 500 nm thick on a mirror, with no reflection at its front, absorbs 12.6 by direct transitions. With only the radiative loss of a perfect absorber with that gap, a film's efficiency would be 16.9%.", "Spin–orbit coupling, which is left out, narrows the least direct gap by 0.27 eV, and may move the onsets by as much. The absorption at 589 nm could then be much stronger."]}, "run_times": {"this_property": ["HSE06 single point with band energies (18 atoms, 24 k-points, bands at 2 k-points): 46 s on 32 vCPUs (AMD EPYC).", "r²SCAN+rVV10 single point with independent-particle optics (18 atoms, 40 k-points, 20-point k-mesh for the optics, 247 bands, k·p interpolation between the k-points): 4.0 min on 4 vCPUs (AMD EPYC).", "r²SCAN+rVV10 single point with independent-particle optics (18 atoms, 40 k-points, 1 k-point for the optics, 66 empty bands): 2.1 min on 4 vCPUs (AMD EPYC).", "Together these used 49 vCPU-minutes."]}}